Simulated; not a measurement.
{"formula": "Rb2HgCl4", "space_group": "P2_1/m", "property": "refractive index and optical absorption", "method": {"name": "r²SCAN+rVV10 by independent particles, moved to HSE06's gap, without excitons, local fields, phonons or spin–orbit coupling", "program": "dft", "known_error": "In our tests on 54 crystals with direct gaps over 1.2 eV, it missed the refractive index measured below the gap by 3% on average, while Abbe numbers were about a quarter too high, and absorption near the edge was often only half the measured."}, "notes": ["If p, d or f levels of Hg form a band edge, spin–orbit coupling mixes them, which can shrink the spread between polarisations.", "The onsets rest on HSE06's gap, which is too narrow in such halides, and leave out excitons, which lower a real edge and so take back part of that error. In our tests on five, that gap lay from 1.5 eV under the measured edge of absorption to 0.3 above it.", "The remaining notes are on the crystal's structure and ground state.", "The gap of a halide in r²SCAN+rVV10 is typically 25 to 35% too narrow, by our tests."], "structure": {"cell": {"a": 7.32, "b": 7.103, "c": 9.1, "beta": 109.12}, "sites": [["Rb", "2e", 0.2132, 0.25, 0.0541], ["Rb", "2e", 0.2639, 0.25, 0.5671], ["Hg", "2e", 0.7642, 0.25, 0.2014], ["Cl", "2e", 0.5756, 0.25, 0.3819], ["Cl", "2e", 0.5837, 0.25, 0.9165], ["Cl", "4f", -0.0115, 0.0113, 0.7363]], "relaxed_in": "r²SCAN+rVV10", "starting_structure": "a calculated one from the Open Quantum Materials Database"}, "values": {"refractive_index_at_long_wavelengths": 1.69, "electronic_permittivity": 2.87, "refractive_index_at_589_nm": 1.73, "refractive_index_at_589_nm_by_polarisation": {"along b": 1.71, "nearly perpendicular to the bc plane": 1.73, "at 9° from c": 1.75}, "birefringence_at_long_wavelengths": 0.037, "birefringence_at_589_nm": 0.038, "abbe_number": 28, "onset_of_direct_absorption_at_1_per_μm_eV": 4.12, "onset_above_band_gap_eV": 0.03, "onset_of_direct_absorption_at_10_per_μm_eV": 4.62, "direct_absorption_at_589_nm_per_μm": 0, "efficiency_of_an_ideal_solar_cell_0.5_μm_thick_by_direct_absorption_percent": 0.0}, "ground_state": {"method": "r²SCAN+rVV10", "program": "dft", "energy_above_hull_meV_per_atom": 37, "magnetic_order": "none"}, "notes_on_the_results": {"notes": ["Every transition is moved up by 0.90 eV, which makes the least direct gap 4.08 eV, as in HSE06. That is also its band gap.", "The transition across r²SCAN+rVV10's least direct gap, at Γ, is allowed: its Kane energy 2|p|²/m is 1.17 eV, as a mean over polarisations.", "Some polarisation reaches 1 per μm at 4.08 eV, and at 4.55 eV all of them do, a spread of 0.47 eV. The first polarisation lies along b and the last at 34° from a, 90° apart.", "Up to 11 eV, the mean ε₂, smoothed by 0.1 eV, has peaks of 2.5 at 5.4 eV, 1.5 at 6.6 eV and 4.5 at 10.2 eV.", "The remaining notes are on the crystal's structure and ground state.", "Another structure of this formula, one built by analogy with a form of K₂HgCl₄, in space group Pbam, lies 12 meV per atom below the crystal."]}, "run_times": {"this_property": ["HSE06 single point with band energies (14 atoms, 18 k-points, bands at 4 k-points): 28 s on 16 vCPUs (Intel Xeon).", "r²SCAN+rVV10 single point with independent-particle optics (14 atoms, 36 k-points, 18-point k-mesh for the optics, 144 bands, k·p interpolation between the k-points): 2.2 min on 4 vCPUs (Intel Xeon).", "r²SCAN+rVV10 single point with independent-particle optics (14 atoms, 36 k-points, 1 k-point for the optics, 33 empty bands): 41 s on 4 vCPUs (Intel Xeon).", "Together these used 19 vCPU-minutes."]}}